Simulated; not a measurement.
{"material": "amorphous Nb₅₁Ta₁₇Ti₁₂Te₂₀ oxide", "family": "optical oxide films and glasses", "design": {"base": "Nb", "second": "Ti", "second_percent": 12, "third": "Te", "third_percent": 20, "fourth": "Ta", "fourth_percent": 17}, "nominal_atomic_percent": {"Nb": 15.27, "O": 70.06, "Ta": 5.09, "Te": 5.99, "Ti": 3.59}, "method": "One cell of this glass, which learned potentials quenched from the melt and DFT then relaxed. One cell's values scatter about the glass's. Springs kept the hot anions from pairing. So fast a quench leaves more disorder than a real glass has, and the composition may really crystallise or unmix. VASP then calculated the cells in r²SCAN+rVV10 at one k-point, without spin. A cell counts as relaxed if no force is over 0.15 eV/Å. A learned potential proposes how the ions follow a strain or a field, and directions in which it slides are pinned. That can leave one cell's modulus a fifth too high. The moduli are Voigt's averages, an upper bound. Neighbours are counted within 1.32 times the cation's usual distance to its three nearest anions, and their means are over the cations. The mean bond length averages each kind of bond's median. The formation energy is from the elements' crystals and molecules, whose runs had their own cutoff and k-meshes, with no correction. The electrons' responses are plain r²SCAN's. The spectrum is of independent electrons on a finer mesh, with the empty bands raised by HSE06's shift. Tauc's line is fitted where α is 30,000 to 200,000 per cm, and no gap is given where it ends well below the cells' lowest transitions. The index is at 633 nm, from ε∞ in a finite field, with that spectrum's dispersion.", "check_against_measurements": {"summary": "Against measurements on dense films and bulk glasses of oxides and oxynitrides, this method's mean error, and its root-mean-square error in a change, were: density 1% low and 5% (45 cases); Young's modulus 18% low and 21% (29 cases); index 1% high and 3% (34 cases); dielectric constant κ 3% low and 37% (76 cases); Tauc gap 13% low and 23% (31 cases, and 1 with no value). Over amorphous materials of all sorts, they were 1% high and 2% for 50 bond lengths, and 1% high and 13% for 53 coordination numbers. No formation energy or thermal conductivity was compared.", "properties": {"density": {"bar": "met", "least_change_taken_as_resolved": "12%"}, "Young's modulus": {"bar": "missed, with an error in a change of 21% (23% among films), against a bar of 11% and 64% for predicting no change", "least_change_taken_as_resolved": "26%"}, "refractive index": {"bar": "missed, with an error in a change of 4.1% among films, against a bar of 3.5% and 19% for predicting no change", "least_change_taken_as_resolved": "7%"}, "dielectric constant κ": {"bar": "missed, with an error in a change of 37% (45% among films), against a bar of 15% and 90% for predicting no change", "least_change_taken_as_resolved": "57%"}, "Tauc gap": {"bar": "missed, with an error in a change of 23%, against a bar of 9% and 39% for predicting no change", "least_change_taken_as_resolved": "26%"}, "mean bond length": {"bar": "missed, with an error in a change of 2.7% among films, against a bar of 2% and 22% for predicting no change", "least_change_taken_as_resolved": "4%"}, "mean coordination number": {"bar": "missed, with an error in a change of 13% (15% among films), against a bar of 10% and 69% for predicting no change", "least_change_taken_as_resolved": "17%"}}}, "atoms_in_the_cell": {"Nb": 15, "O": 70, "Ta": 5, "Te": 6, "Ti": 4}, "density_g_per_cm3": 5.057, "youngs_modulus_gpa": 79.292, "mean_coordination": 5.5, "mean_bond_length_angstrom": 1.971, "formation_energy_ev_per_atom": -2.621, "static_dielectric_constant": 23.382, "refractive_index": 2.183, "tauc_gap_ev": 3.801, "bulk_modulus_gpa": 52.281, "shear_modulus_gpa": 31.787, "electronic_dielectric_constant": 4.506, "hse06_gap_between_levels_at_gamma_ev": 4.003, "failures": [], "structure_from_the_learned_potential": {"cubic_cell_side_angstrom": 11.252, "positions_angstrom": {"Nb": [[0.785, 4.247, 10.052], [7.101, 8.542, 5.539], [10.747, 7.009, 0.753], [9.233, 10.647, 6.34], [10.047, 2.334, 0.029], [7.733, 1.921, 8.448], [0.433, 10.312, 0.798], [6.235, 3.992, 1.194], [5.359, 7.421, 0.385], [7.685, 1.017, 3.022], [3.004, 1.228, 6.211], [10.938, 8.001, 4.864], [4.431, 6.114, 8.849], [4.026, 10.678, 11.154], [0.259, 0.316, 8.517]], "O": [[2.171, 10.815, 0.813], [4.985, 3.081, 11.211], [5.605, 6.646, 7.369], [3.471, 1.036, 10.13], [10.463, 0.741, 0.807], [5.392, 10.368, 9.938], [10.598, 0.93, 6.739], [1.605, 2.591, 6.29], [7.269, 8.61, 3.691], [7.43, 4.372, 11.084], [11.22, 1.981, 4.221], [9.967, 4.157, 10.016], [10.111, 6.292, 5.043], [5.831, 7.235, 9.819], [5.108, 4.491, 9.113], [3.661, 2.603, 7.615], [9.709, 6.118, 7.967], [2.836, 9.385, 9.888], [4.826, 0.393, 1.261], [9.911, 8.485, 3.411], [0.342, 7.414, 6.763], [4.401, 11.201, 6.808], [9.972, 8.903, 0.91], [2.622, 7.004, 8.304], [5.343, 5.74, 1.233], [10.467, 9.955, 7.855], [1.449, 7.511, 4.469], [1.915, 0.311, 7.839], [9.963, 3.921, 6.086], [1.38, 5.223, 5.982], [9.518, 3.499, 1.443], [5.929, 1.808, 8.809], [7.011, 8.233, 0.892], [11.023, 9.893, 5.42], [2.013, 0.236, 4.953], [0.351, 10.61, 2.716], [0.607, 3.131, 0.254], [3.585, 5.249, 7.061], [7.488, 10.434, 5.669], [7.275, 2.026, 1.619], [4.005, 6.591, 5.006], [4.288, 8.847, 0.847], [8.213, 10.626, 2.151], [5.272, 8.883, 5.73], [8.545, 1.801, 10.166], [8.248, 1.594, 6.611], [0.28, 7.981, 9.317], [8.89, 6.677, 1.944], [9.027, 8.552, 6.273], [3.566, 6.657, 10.599], [11.148, 1.907, 9.427], [7.371, 4.635, 2.608], [9.579, 6.496, 10.74], [11.113, 5.683, 1.987], [4.093, 2.027, 4.916], [8.69, 8.294, 9.057], [0.544, 4.451, 8.117], [0.95, 5.949, 10.785], [8.398, 2.528, 4.036], [5.954, 0.696, 3.655], [9.428, 0.261, 4.531], [8.235, 11.094, 8.303], [6.925, 6.561, 5.216], [7.999, 3.743, 8.262], [2.811, 8.786, 6.398], [4.983, 3.121, 2.59], [2.575, 3.821, 9.465], [6.55, 9.15, 7.797], [1.099, 8.299, 0.572], [0.259, 10.585, 10.163]], "Ta": [[9.743, 2.241, 5.37], [2.004, 7.791, 10.077], [8.403, 8.74, 2.141], [4.283, 2.591, 9.535], [2.401, 6.946, 6.119]], "Te": [[4.274, 1.448, 2.992], [4.413, 9.422, 7.386], [7.408, 9.688, 9.397], [8.474, 5.295, 9.497], [9.292, 4.934, 2.768], [5.416, 5.549, 5.78]], "Ti": [[10.222, 8.078, 8.106], [0.275, 0.125, 4.301], [2.182, 3.915, 7.314], [10.809, 5.468, 6.586]]}}, "structure_relaxed_by_dft": {"cubic_cell_side_angstrom": 11.284, "positions_angstrom": {"Nb": [[0.796, 4.238, 10.084], [7.108, 8.598, 5.586], [10.791, 7.027, 0.741], [9.286, 10.657, 6.356], [10.063, 2.365, 0.032], [7.766, 1.94, 8.432], [0.408, 10.347, 0.78], [6.246, 4.004, 1.157], [5.382, 7.454, 0.358], [7.715, 1.013, 2.949], [3.025, 1.229, 6.233], [10.96, 8.016, 4.896], [4.414, 6.1, 8.883], [4.031, 10.691, 11.158], [0.236, 0.36, 8.551]], "O": [[2.15, 10.834, 0.768], [4.948, 3.109, 11.242], [5.566, 6.682, 7.385], [3.504, 1.017, 10.113], [10.492, 0.778, 0.821], [5.397, 10.331, 9.953], [10.56, 0.956, 6.829], [1.615, 2.598, 6.291], [7.333, 8.637, 3.722], [7.454, 4.331, 11.086], [11.263, 1.948, 4.273], [9.999, 4.171, 10.033], [10.149, 6.304, 5.1], [5.812, 7.257, 9.823], [5.145, 4.492, 9.12], [3.673, 2.622, 7.625], [9.739, 6.141, 8.029], [2.831, 9.408, 9.88], [4.822, 0.393, 1.225], [9.958, 8.471, 3.423], [0.33, 7.445, 6.826], [4.37, 11.216, 6.901], [10.012, 8.92, 0.921], [2.592, 7.006, 8.348], [5.386, 5.76, 1.187], [10.533, 9.976, 7.89], [1.444, 7.523, 4.543], [1.88, 0.351, 7.869], [9.982, 3.923, 6.105], [1.364, 5.251, 6.032], [9.54, 3.578, 1.425], [5.965, 1.816, 8.851], [7.024, 8.277, 0.894], [11.077, 9.912, 5.455], [2.03, 0.218, 4.995], [0.346, 10.63, 2.715], [0.597, 3.168, 0.281], [3.574, 5.271, 7.099], [7.541, 10.474, 5.644], [7.307, 2.011, 1.539], [3.996, 6.635, 5.064], [4.275, 8.856, 0.816], [8.281, 10.638, 2.169], [5.279, 8.963, 5.761], [8.645, 1.777, 10.121], [8.208, 1.667, 6.576], [0.266, 8.001, 9.394], [8.877, 6.682, 1.923], [9.058, 8.586, 6.302], [3.566, 6.651, 10.629], [11.254, 1.956, 9.508], [7.384, 4.624, 2.6], [9.599, 6.486, 10.78], [11.142, 5.762, 2.014], [4.127, 1.988, 4.927], [8.717, 8.335, 9.113], [0.534, 4.432, 8.144], [0.948, 5.96, 10.797], [8.476, 2.487, 3.967], [5.988, 0.689, 3.603], [9.509, 0.243, 4.592], [8.303, 11.132, 8.268], [6.906, 6.624, 5.248], [8.057, 3.76, 8.296], [2.814, 8.816, 6.481], [5.053, 3.09, 2.591], [2.595, 3.841, 9.49], [6.618, 9.189, 7.801], [1.117, 8.329, 0.579], [0.186, 10.636, 10.202]], "Ta": [[9.744, 2.24, 5.38], [2.018, 7.805, 10.136], [8.433, 8.729, 2.153], [4.305, 2.593, 9.544], [2.384, 6.967, 6.198]], "Te": [[4.309, 1.444, 2.985], [4.414, 9.433, 7.428], [7.463, 9.746, 9.384], [8.515, 5.311, 9.53], [9.279, 4.957, 2.771], [5.412, 5.599, 5.8]], "Ti": [[10.28, 8.121, 8.166], [0.3, 0.107, 4.303], [2.173, 3.92, 7.334], [10.818, 5.464, 6.639]]}}, "run_times": ["melt and quench on the learned potential PET-MAD-S 1.6 (with VASP's single points, to correct its pressure), 6 runs (97 to 100 atoms): 7,082 to 8,133 s each on 4 vCPUs (AMD EPYC).", "r²SCAN+rVV10 relaxation in VASP, 6 runs (97 to 100 atoms): 943 to 3,061 s each on 16 vCPUs (AMD EPYC, Intel Xeon).", "r²SCAN response to a field in VASP, 4 runs (97 to 100 atoms): 1,765 to 4,827 s each on 16 vCPUs (AMD EPYC, Intel Xeon).", "r²SCAN+rVV10 force constants in VASP, 4 runs (97 to 100 atoms): 834 to 1,052 s each on 16 vCPUs (AMD EPYC, Intel Xeon).", "r²SCAN+rVV10 elastic constants in VASP, 5 runs (97 to 100 atoms): 906 to 2,250 s each on 16 vCPUs (AMD EPYC, Intel Xeon).", "HSE06 levels in VASP, 4 runs (97 to 100 atoms): 208 to 452 s each on 16 vCPUs (AMD EPYC, Intel Xeon).", "r²SCAN optical spectrum in VASP, 4 runs (97 to 100 atoms): 889 to 1,093 s each on 16 vCPUs (AMD EPYC, Intel Xeon).", "r²SCAN response to a field in VASP (again, by damped steps, as the Born charges had missed their sum rule), 2 runs (97 to 100 atoms): 2,874 to 5,228 s each on 16 vCPUs (Intel Xeon).", "r²SCAN+rVV10 elastic constants in VASP, with no result: 922 s on 16 vCPUs (AMD EPYC)."]}